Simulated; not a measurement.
{"formula": "CdZn4Se5", "space_group": "I-4m2", "property": "self-trapping of a carrier as a small polaron", "of": {"carrier": "electron"}, "method": {"name": "r²SCAN supercell at one k-point, searched from several distortions in PBEsol, with the carrier's self-interaction avoided by taking its energy from an orbital of the distorted, neutral cell and its forces from a run with a twentieth of it", "program": "VASP 6.6.1, with our DFT code for the permittivities", "known_error": "In 34 cases in oxides and halides, of which only three were free holes, it agreed with measurement on whether a carrier traps itself."}, "notes": ["A starting distortion around a single atom was calculated for Zn and Cd, and for no other element.", "Only a few of the crystal's bonds and sites were distorted, so a trap elsewhere isn't ruled out.", "The remaining notes are on the crystal's structure and ground state.", "The gap in r²SCAN is typically 20 to 30% too narrow, by our tests."], "caution": "The crystal's structure or ground state is in some doubt; see the notes after the results.", "values": {"trapping_energy_eV": 0.0}, "structure": {"cell": {"a": 4.057, "c": 28.986}, "sites": [["Cd", "2a", 0, 0, 0], ["Zn", "4e", 0, 0, 0.2019], ["Zn", "4e", 0, 0, 0.3944], ["Se", "2c", 0, 0.5, 0.25], ["Se", "4f", 0, 0.5, 0.0578], ["Se", "4f", 0, 0.5, 0.6537]], "relaxed_in": "r²SCAN", "starting_structure": "a calculated one from the Materials Project"}, "ground_state": {"method": "r²SCAN", "program": "our DFT code", "energy_above_hull_meV_per_atom": 9, "magnetic_order": "none"}, "notes_on_the_results": {"notes": ["The supercell has 90 atoms, and its images lie 12.2 Å apart. In that cell, at one mean-value k-point, away from Γ, VASP relaxed four starting distortions with PBEsol, in which none bound the electron, and then the likeliest of them with r²SCAN. In r²SCAN, at that k-point, the undistorted cell's lowest empty orbital is 56% on Se, 31% on Zn and 13% on Cd, counting only what lies within spheres about the atoms, which would miss much of it if it is s-like.", "No self-trapped electron was found. From the likeliest starting structure it spread too far to count as localised in both functionals, even when the forces that it exerts on the atoms were artificially increased. So the trapping energy is given as 0. A large polaron, wider than the cell, isn't ruled out.", "The remaining notes are on the crystal's structure and ground state.", "Learned potentials relaxed some other structures of this formula and put them higher, and DFT didn't calculate them, so one may still be lower."]}, "run_times": {"this_property": ["Our DFT code, r²SCAN single point (10 atoms, 49 k-points): 10 s on 4 vCPUs (AMD EPYC).", "Our DFT code, r²SCAN DFPT Γ-point phonons, permittivity and Born charges with their ground state (10 atoms, 81 k-points, 200-point k-mesh for the density and further k-points of its own for the field's response): 99 s on 16 vCPUs (AMD EPYC).", "pydefect, finite-size charge corrections: 2 s on 4 vCPUs (Intel Xeon)."]}}